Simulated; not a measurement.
{"formula": "CsTcF8", "space_group": "P4/nmm", "property": "electric field gradients and quadrupole couplings", "method": {"name": "r²SCAN", "program": "dft", "known_error": "In our tests on 74 crystals, 83 quadrupole couplings of various elements lay typically 10% from the measured ones, and within 25% four times in five, though small ones can be far off."}, "notes": ["The gradients are for atoms at rest. Vzz is the tensor's principal value of largest size. A coupling is the size of eQVzz/h, for the isotope's tabulated quadrupole moment Q (Stone, IAEA, INDC(NDS)-0833, 2021). A site's number counts its element's sites in the structure's order.", "The remaining notes are on the crystal's structure and ground state.", "The gap of a halide in r²SCAN is typically 25 to 35% too narrow, by our tests."], "values": {"sites": {"Cs": {"Vzz_1e21_V_per_m2": 7.4, "asymmetry": 0.0, "Vzz_axis": "along c", "isotope": "133Cs", "quadrupole_coupling_size_MHz": 0.614, "highest_NQR_line_MHz": 0.132}, "Tc": {"Vzz_1e21_V_per_m2": 10.5, "asymmetry": 0.0, "isotope": "99Tc", "quadrupole_coupling_size_MHz": 32.9, "highest_NQR_line_MHz": 5.48}, "F1": {"Vzz_1e21_V_per_m2": 20.3, "asymmetry": 0.41}, "F2": {"Vzz_1e21_V_per_m2": 20.2, "asymmetry": 0.3}}}, "structure": {"origin_choice": 2, "cell": {"a": 7.867, "c": 5.063}, "sites": [["Cs", "2a", 0.75, 0.25, 0], ["Tc", "2c", 0.25, 0.25, 0.3823], ["F", "8i", 0.25, 0.0466, 0.5807], ["F", "8j", 0.1067, 0.1067, 0.1767]], "relaxed_in": "r²SCAN", "starting_structure": "a guess, made by putting other elements into another crystal's structure, and relaxing or resizing it with learned potentials"}, "ground_state": {"method": "r²SCAN", "program": "dft", "energy_above_hull_meV_per_atom": 0, "magnetic_order": "none"}, "run_times": {"this_property": ["r²SCAN single point with electric field gradients (20 atoms, 128 k-points): 23 s on 4 vCPUs (Intel Xeon)."]}}